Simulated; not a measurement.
{"formula": "Li4RhIrO6", "space_group": "C2", "property": "a calculation that gave no result", "of": {"calculation": "magnetocrystalline anisotropy", "settings": {"functional": "r2SCAN", "self-consistent": false}}, "method": {"name": "magnetocrystalline anisotropy, for the crystal as relaxed in r²SCAN", "program": "dft"}, "notes": ["The remaining notes are on the crystal's structure and ground state.", "The ground state's two gaps alone don't show whether spin–orbit coupling has inverted the bands.", "The magnetic orders were compared without spin–orbit coupling, which is strong on Ir, and can change which is lowest.", "r²SCAN can choose the wrong magnetic order, or give one to a crystal that really has none."], "caution": "The crystal's structure or ground state is in some doubt; see the notes after the results.", "structure": {"cell": {"a": 5.144, "b": 8.698, "c": 5.118, "beta": 110.02}, "sites": [["Li", "2a", 0, 0, 0], ["Li", "2a", 0, 0.3211, 0], ["Li", "2a", 0, 0.6632, 0], ["Li", "2b", 0, 0.1611, 0.5], ["Rh", "2b", 0, 0.8245, 0.5], ["Ir", "2b", 0, 0.4984, 0.5], ["O", "4c", 0.2406, 0.658, 0.7468], ["O", "4c", 0.2477, 0.4904, 0.27], ["O", "4c", 0.2462, 0.3373, 0.7308]], "relaxed_in": "r²SCAN", "starting_structure": "a calculated one from the Open Quantum Materials Database"}, "ground_state": {"method": "r²SCAN", "program": "dft", "energy_above_hull_meV_per_atom": 1, "magnetic_order": "antiferromagnetic", "kind_of_order_is_decided_in_this_method": false}, "notes_on_the_results": {"notes": ["The anisotropy is not settled, since second variation couldn't be solved, and self-consistent runs alone aren't made for an order of so low a symmetry. The finest k-mesh has 256 points, with a smearing of 0.1 eV.", "The remaining notes are on the crystal's structure and ground state.", "The magnetic order is undecided, since the lowest states are too close to rank with confidence.", "Without a U, the gap in r²SCAN of a compound with moments on an open d shell can be several times too narrow."]}, "run_times": {"this_calculation": ["r²SCAN single point with force-theorem magnetic anisotropy, stopped by an error (24 atoms, 256 k-points, spin-polarised): 74 s on 16 vCPUs (AMD EPYC).", "r²SCAN single point (24 atoms, 256 k-points, spin-polarised): 26 s on 16 vCPUs (AMD EPYC).", "pymatgen, Ewald sums of magnetic dipoles: 1 s on 4 vCPUs (Intel Xeon).", "Together these used 27 vCPU-minutes."]}}